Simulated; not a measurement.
{"material": "amorphous Hf₆₇Al₃₃ oxynitride with 14% N", "nominal_atomic_percent": {"Al": 12.15, "Hf": 24.68, "N": 8.84, "O": 54.32}, "how_its_cells_were_made": "The learned potential PET-MAD-S 1.6 cooled 6 melts of about 101 atoms (starting temperature 4200 to 4500 K) at 92 to 98 K/ps, with its pressure corrected to DFT's, to 45% of their starting temperature, and then to 300 K in a few ps. VASP, in r²SCAN+rVV10 without spin, then relaxed each glass's atoms and volume at 0 K. Springs kept the hot anions from pairing. So fast a quench leaves more disorder than a real glass has, and the composition may really crystallise or unmix.", "cell": "Number 1 of 6. One cell's values scatter about the glass's.", "atoms_in_the_cell": {"Al": 13, "Hf": 25, "N": 9, "O": 56}, "structure": {"method": "A learned potential's quench, last relaxed in r²SCAN+rVV10 by our DFT code.", "cubic_cell_side_angstrom": 10.749, "positions_angstrom": {"Al": [[9.94, 9.58, 7.35], [4.45, 4.24, 1.38], [8.65, 9.62, 0.95], [0.95, 8.18, 0.4], [7.29, 10.05, 6.84], [3.31, 10.52, 3.71], [2.42, 2.87, 9.0], [8.84, 6.77, 8.3], [5.33, 4.2, 9.49], [8.73, 2.3, 5.26], [1.76, 7.75, 3.45], [1.51, 0.82, 0.92], [10.54, 4.66, 4.23]], "Hf": [[10.14, 3.8, 7.31], [2.64, 2.46, 3.33], [1.12, 5.91, 9.01], [6.4, 1.77, 0.55], [4.72, 6.23, 3.88], [9.59, 6.98, 2.29], [2.93, 8.03, 6.19], [6.01, 7.08, 8.19], [6.62, 6.6, 0.61], [9.57, 0.89, 9.33], [1.02, 4.46, 1.2], [4.74, 1.19, 7.94], [9.72, 1.8, 2.16], [5.85, 1.3, 4.76], [8.7, 4.53, 10.26], [1.17, 0.68, 6.29], [6.22, 4.2, 6.19], [3.69, 7.17, 0.37], [2.31, 4.96, 5.85], [9.45, 9.87, 4.11], [7.6, 4.37, 3.06], [6.16, 9.02, 2.58], [7.7, 7.24, 4.93], [2.2, 10.39, 9.08], [6.13, 9.78, 10.01]], "N": [[0.33, 0.04, 8.28], [4.67, 5.42, 10.72], [7.15, 8.56, 0.74], [8.2, 5.59, 1.43], [9.93, 5.35, 8.68], [8.18, 8.31, 3.21], [4.9, 7.47, 2.01], [7.53, 6.32, 9.57], [2.68, 6.55, 4.55]], "O": [[0.33, 6.27, 0.26], [2.1, 1.51, 10.13], [2.63, 0.99, 4.88], [2.07, 6.51, 7.26], [5.74, 10.69, 1.11], [2.9, 4.32, 2.18], [7.02, 2.96, 4.52], [8.95, 5.79, 4.04], [5.83, 7.85, 4.41], [4.75, 2.67, 0.77], [8.58, 10.75, 2.32], [9.45, 2.82, 9.06], [10.36, 2.05, 6.17], [0.05, 5.12, 5.9], [5.73, 0.03, 6.48], [7.96, 0.68, 4.99], [4.28, 4.71, 5.44], [8.1, 10.71, 10.4], [10.72, 9.9, 5.79], [2.37, 9.68, 7.08], [0.35, 5.55, 2.8], [1.49, 3.68, 4.48], [2.07, 7.65, 9.77], [5.09, 10.41, 3.74], [2.65, 0.56, 2.3], [5.65, 5.02, 7.94], [10.43, 0.83, 0.51], [1.52, 3.88, 7.72], [0.05, 8.22, 3.57], [9.97, 8.07, 8.18], [8.35, 8.99, 5.85], [6.8, 8.97, 8.2], [4.57, 2.32, 3.6], [6.58, 5.49, 4.66], [10.03, 8.53, 0.9], [2.65, 9.05, 4.3], [7.66, 6.62, 6.93], [4.24, 10.29, 9.09], [2.64, 1.4, 7.72], [6.9, 3.58, 10.12], [4.19, 3.02, 8.87], [2.08, 7.63, 1.71], [5.65, 4.87, 2.5], [1.62, 9.86, 0.21], [6.18, 1.1, 9.34], [4.68, 7.53, 6.78], [9.45, 3.27, 3.81], [1.93, 4.36, 10.1], [5.08, 7.92, 9.89], [5.34, 2.44, 6.41], [7.72, 2.59, 1.88], [1.11, 2.45, 1.88], [8.25, 3.57, 6.54], [8.61, 0.05, 7.7], [10.59, 0.75, 3.64], [9.97, 3.64, 0.86]]}}, "density": {"method": "The volume that VASP's r²SCAN+rVV10 gave after the learned potential's quench.", "known_error": "It was 4% from the measured density (root mean square) in 45 oxide glasses and dense films.", "g_per_cm3": 7.8}, "thermal_conductivity": {"method": "Calculated by the harmonic theory of Allen and Feldman, in r²SCAN+rVV10 without spin, by our plane-wave PAW DFT code. That relaxed the cell's atoms again at its volume, to 0.003 eV/Å, and found its force constants by perturbation theory, at 500 eV and Γ. They were interpolated to 4×4×4 wavevectors, with the long-ranged forces of the Born charges. A mode's diffusivity sums its couplings to the others by the heat flux, and we gave that sum's delta function a Gaussian's standard deviation of 1.2 meV, which is four spacings of the lower half of the modes. The modes have Bose–Einstein statistics, and the structure is frozen at every temperature. Anharmonicity, the long free paths of sound waves, any electrons' heat and a film's interfaces are left out.", "known_error": "It usually reads low, and it failed its check on films. For about 55 bulk oxide glasses at room temperature, it gave a median 0.8 of the measured value, and 0.65 to 1.1 for eight in ten. About a quarter of those were measured as diffusivities, which we multiplied by our own heat capacities. For 19 oxide and nitride films the median was 0.8 too, but that range was 0.5 to 1.6, and it predicted the changes between one laboratory's films no better than assuming none. In–Zn and In–Ga–Zn oxides read 0.45 to 0.75, and no oxide of Hf or Zr could be checked. Other temperatures are nearly unchecked, and the cold values can be much lower still, as Si₃N₄'s was at 100 K.", "at_300_k_w_per_m_k": 0.81, "along_x_y_and_z_at_300_k_w_per_m_k": [0.776, 0.859, 0.794], "by_temperature_w_per_m_k": {"100 K": 0.368, "150 K": 0.522, "200 K": 0.646, "250 K": 0.74, "300 K": 0.81, "400 K": 0.9, "500 K": 0.951, "600 K": 0.983}}, "dielectric_response": {"method": "Perturbation theory in r²SCAN+rVV10 by our DFT code, on a shifted 2×2×2 mesh, with the ions' part from the harmonic modes at Γ. One soft mode can dominate that part in a cell.", "known_error": "These weren't themselves checked against measurements. In 356 oxide cells both constants were a median 2% above those of a method in VASP, whose static constant erred by about 25% against measured oxides. That one was 1.6 to 1.8 times too high for five of nine films with much La or Zr, and only 0.4 to 0.6 of the four highest measured constants, those of Nb₂O₅, SrTa₂O₆, LaLuO₃ and a bismuth borate.", "electronic_dielectric_constant": 4.22, "static_dielectric_constant": 17.6, "mean_born_charges_e": {"Al": 2.95, "Hf": 4.8, "N": -2.91, "O": -2.36}}, "run_times": ["r²SCAN+rVV10 relaxation, perturbation theory with a field and Allen–Feldman sums in our DFT code (103 atoms): 744 s on 16 vCPUs (AMD EPYC)."]}